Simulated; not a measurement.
{"material": "amorphous SiO₂/largely crystalline HfO₂ with an oxide layer of 50% Nb and 50% Tb", "family": "dipole layers between amorphous silica and largely crystalline hafnia", "design": {"dopant": "Nb", "codopant": "Tb", "share": 50}, "added_cations_1e14_per_cm2": {"Nb": 3.63, "Tb": 3.63}, "method": "Learned potentials made this structure. NEP89 quenched the two films, and PET-MAD relaxed them, and then, with every mass set to 25 u, melted the middle of the stack at 5000 K, held it at 3200 K for 4.5 ps, cooled it to 1400 K in 9 ps and then to 100 K, and relaxed it. r²SCAN in our DFT code at 500 eV (PAW, Γ point, dipole correction) then relaxed it for up to 12 steps, towards 0.12 eV/Å. Atoms tagged 0 stayed where the potentials put them, and those tagged 2 moved as one body. The undoped stacks' and crystalline oxides' values were calculated beforehand in our DFT code, with the same PAW files. A threshold shift is the vacuum step of a blank, which is the same stack with a layer of HfO₂, less this stack's. The learned potential is poor for open 4f shells, so it melted Y in place of Tb, and only the DFT relaxation tells the two apart. There Tb is trivalent, with its 4f electrons held in the core, so their levels are left out of the gap.", "check_against_measurements": "This method missed its check: for six elements, differences between mean shifts were 0.32 V off, where 0.25 was allowed and predicting no change gives 0.44. That supports a large change's direction, and not its size. The other quantities are unchecked. No measured shift was compared for Nb. No measured shift was compared for Tb.", "limits": "There is no silicon channel, gate metal or fixed charge, and the layer was put at the interface by hand. The potentials have no explicit long-range electrostatics. PET-MAD's energies favour large dipoles more than r²SCAN's do, so it probably exaggerates differences between layers. The slab's free faces can set its gap. The melt's height is fixed by an assumed volume for each oxide, which the added thickness mostly repeats.", "note": "This is one small glass. Its step scatters from glass to glass by 0.6 to 1.2 V, depending on the layer, so only the mean of many is a prediction. A state's shares are as our DFT code divides it among the atoms, and another division would give other shares.", "caution": "Some of these results are doubtful; see the notes after them.", "zero_of_the_shifts": "The blank only adds HfO₂ to HfO₂, which should shift nothing, yet its vacuum step lies 0.26 ± 0.05 V from that of the stack with no layer, for an unknown cause. So the zero of these shifts is unsure by about that much, and those from the blank were mostly more negative than the measured ones. This layer's mean shift is negative from the blank and positive from the stack with no layer, so the calculation doesn't show which way it moves a threshold.", "threshold_shift_of_all_cells_V": {"mean": -0.138, "standard_error": 0.072, "cells": 128, "mean_from_the_stack_with_no_layer": 0.127}, "r2SCAN": {"vacuum_step_hafnia_less_silica_eV": -1.568, "slab_gap_eV": 2.888, "highest_filled_state_shares": {"Si": 0.0, "O": 0.93, "Hf": 0.03, "Nb": 0.0, "Tb": 0.04}, "lowest_empty_state_shares": {"Si": 0.0, "O": 0.36, "Hf": 0.05, "Nb": 0.55, "Tb": 0.03}, "threshold_shift_V": 0.041, "largest_force_left_eV_per_angstrom": 0.061, "dopants": {"Nb": {"effective_coordination_number": 5.27, "oxygen_bond_angstrom": 1.964, "share_of_its_oxygens_on_Si": 0.32, "share_of_its_oxygens_on_Hf": 0.47}, "Tb": {"effective_coordination_number": 5.64, "oxygen_bond_angstrom": 2.304, "share_of_its_oxygens_on_Si": 0.11, "share_of_its_oxygens_on_Hf": 0.74}}, "Si_O_Si_bridges": 44, "oxygens_on_one_Si": 8, "O_O_bonds": 0}, "structure_from_the_learned_potentials": {"cell_angstrom": [10.5, 10.5, 30.0], "elements": "Si Si O O Si O Si O Si Si O O O O O O Si O O Si O O Si O O O O O Si O O O O Si O O Si Si O O Si O Si Si O O Si Si O O O O O O Si O O O O O O O Si O O Si O Si Si O O Si O O O Hf Hf O Hf Hf O Hf Hf O O O O O O Hf O O O O O O O O O Hf Hf O O O Hf Hf O O O Hf O O O O Hf O Hf O O Hf Hf O Hf Hf Hf Hf O O O O O Hf O Hf O O O O O Hf O O O Hf O O Nb Tb Tb O O Tb O O O O O O Nb O O O Nb Tb O O Nb O", "tags": "101011110001111000100001101100000001100111100011101010011100011000010001112212221112122122111221222121121112122221211122121121211122221121211122111111111111111111111111", "positions_angstrom": [[9.615, 1.349, 12.194], [3.743, 7.962, 6.37], [10.258, 5.754, 14.628], [6.683, 7.696, 8.265], [8.98, 6.422, 13.871], [1.281, 7.787, 9.728], [7.003, 10.41, 11.865], [2.724, 5.629, 9.425], [7.82, 4.75, 7.423], [2.595, 2.684, 7.7], [5.491, 1.182, 6.536], [2.007, 2.394, 16.665], [3.807, 5.236, 12.774], [5.87, 0.524, 12.871], [6.26, 9.933, 10.502], [7.615, 5.301, 8.942], [2.109, 6.927, 8.68], [10.08, 1.79, 8.536], [6.316, 6.641, 10.732], [6.416, 6.373, 9.15], [4.412, 10.348, 8.498], [3.906, 3.559, 8.019], [4.159, 0.345, 6.962], [7.739, 9.149, 12.553], [5.877, 6.818, 13.282], [9.396, 4.462, 7.26], [4.27, 2.665, 12.789], [4.212, 0.905, 10.893], [6.806, 7.455, 6.653], [1.114, 6.364, 7.548], [6.284, 1.548, 9.033], [2.072, 2.208, 9.136], [2.573, 7.153, 5.518], [4.028, 4.717, 9.14], [5.128, 5.672, 8.487], [0.217, 1.827, 11.078], [10.498, 8.757, 9.56], [6.64, 1.864, 7.467], [7.368, 5.939, 6.398], [8.147, 1.011, 11.503], [3.041, 9.738, 14.66], [6.241, 4.425, 12.273], [9.35, 8.992, 12.416], [9.496, 8.738, 6.725], [3.752, 9.564, 6.07], [1.523, 3.654, 7.026], [4.376, 1.089, 12.514], [0.71, 1.38, 9.606], [4.424, 3.987, 10.505], [0.493, 5.216, 5.33], [8.288, 6.02, 12.474], [6.892, 3.44, 7.19], [9.402, 2.358, 13.392], [9.544, 8.254, 8.286], [1.056, 6.641, 5.956], [9.627, 8.54, 10.894], [0.686, 10.241, 9.508], [4.034, 8.514, 14.26], [3.296, 7.754, 7.934], [2.926, 1.389, 6.809], [8.011, 1.134, 7.07], [1.482, 9.256, 14.739], [4.659, 4.055, 12.096], [10.473, 7.84, 5.773], [5.292, 7.533, 6.038], [9.605, 1.288, 7.042], [10.063, 10.273, 6.66], [5.271, 0.455, 9.72], [0.107, 3.94, 6.322], [7.954, 8.522, 6.183], [10.096, 2.412, 5.934], [6.692, 5.983, 12.167], [5.887, 2.438, 21.01], [5.666, 9.264, 20.914], [1.922, 4.078, 22.853], [8.641, 0.577, 24.235], [7.44, 2.494, 19.359], [4.64, 7.583, 22.659], [3.395, 0.58, 24.244], [6.056, 2.329, 23.134], [6.785, 0.579, 19.654], [4.702, 7.415, 20.455], [8.736, 9.638, 16.656], [9.892, 4.082, 22.649], [0.744, 2.355, 21.092], [9.891, 0.58, 22.652], [4.691, 2.333, 24.611], [1.179, 8.07, 18.815], [4.64, 0.583, 22.657], [0.808, 5.83, 23.134], [3.453, 5.77, 20.229], [8.256, 7.556, 20.369], [1.436, 0.742, 18.528], [9.889, 7.581, 22.65], [1.921, 7.582, 22.854], [3.372, 2.43, 20.28], [9.939, 2.332, 24.609], [7.499, 9.33, 24.658], [7.498, 5.825, 24.664], [1.387, 0.544, 20.511], [6.055, 9.33, 23.136], [3.815, 4.168, 17.976], [3.776, 8.014, 18.764], [2.248, 2.33, 24.67], [10.241, 7.638, 20.17], [2.581, 9.321, 17.986], [4.376, 1.21, 18.29], [2.249, 9.33, 24.669], [2.376, 7.778, 16.612], [3.393, 7.58, 24.246], [7.17, 0.579, 22.843], [4.641, 4.087, 22.659], [1.92, 0.58, 22.856], [9.55, 6.038, 18.7], [0.808, 2.329, 23.138], [6.836, 9.447, 17.42], [10.335, 4.004, 20.375], [5.924, 5.793, 21.047], [9.94, 9.326, 24.609], [8.644, 7.576, 24.236], [4.616, 4.144, 20.527], [7.497, 2.327, 24.658], [4.846, 0.712, 20.427], [7.249, 9.098, 19.339], [0.807, 9.329, 23.138], [0.089, 2.341, 17.44], [7.171, 4.08, 22.844], [5.974, 2.635, 15.324], [9.691, 7.899, 16.215], [3.124, 10.13, 20.172], [7.167, 7.578, 22.851], [3.393, 4.079, 24.245], [9.939, 5.827, 24.606], [8.644, 4.077, 24.234], [0.552, 5.867, 20.898], [7.567, 0.144, 15.309], [4.69, 5.83, 24.621], [6.081, 4.141, 19.094], [2.247, 5.83, 24.665], [7.519, 5.83, 19.425], [0.526, 9.365, 21.026], [8.344, 4.192, 20.337], [4.692, 9.332, 24.615], [6.053, 5.827, 23.142], [9.741, 7.868, 13.534], [9.478, 2.337, 19.125], [2.952, 2.554, 18.229], [8.191, 2.203, 15.126], [2.335, 6.13, 18.238], [1.254, 3.706, 18.807], [10.116, 10.368, 12.737], [5.694, 0.666, 16.367], [6.154, 7.34, 19.058], [3.307, 0.382, 13.514], [2.16, 6.676, 14.077], [7.536, 5.442, 17.427], [3.501, 10.223, 16.179], [0.778, 5.898, 16.75], [1.019, 7.42, 15.29], [9.49, 3.754, 16.463], [4.532, 5.781, 15.677], [9.122, 9.345, 18.678], [4.153, 6.596, 14.102], [5.797, 4.252, 16.721], [7.971, 6.158, 15.125], [9.763, 0.873, 16.466], [9.318, 5.704, 16.599], [7.132, 2.262, 17.47]]}, "structure_after_r2SCAN": {"cell_angstrom": [10.5, 10.5, 30.0], "elements": "Si Si O O Si O Si O Si Si O O O O O O Si O O Si O O Si O O O O O Si O O O O Si O O Si Si O O Si O Si Si O O Si Si O O O O O O Si O O O O O O O Si O O Si O Si Si O O Si O O O Hf Hf O Hf Hf O Hf Hf O O O O O O Hf O O O O O O O O O Hf Hf O O O Hf Hf O O O Hf O O O O Hf O Hf O O Hf Hf O Hf Hf Hf Hf O O O O O Hf O Hf O O O O O Hf O O O Hf O O Nb Tb Tb O O Tb O O O O O O Nb O O O Nb Tb O O Nb O", "tags": "101011110001111000100001101100000001100111100011101010011100011000010001112212221112122122111221222121121112122221211122121121211122221121211122111111111111111111111111", "positions_angstrom": [[9.672, 1.422, 12.154], [3.743, 7.962, 6.37], [10.532, 5.934, 14.617], [6.683, 7.696, 8.265], [9.201, 6.484, 13.84], [1.282, 7.79, 9.728], [7.071, 10.472, 11.836], [2.722, 5.625, 9.422], [7.82, 4.75, 7.423], [2.595, 2.684, 7.7], [5.491, 1.182, 6.536], [2.358, 2.691, 16.66], [4.036, 5.368, 12.819], [5.978, 0.63, 12.849], [6.282, 9.956, 10.511], [7.615, 5.301, 8.942], [2.109, 6.927, 8.68], [10.08, 1.79, 8.536], [6.416, 6.687, 10.732], [6.416, 6.373, 9.15], [4.412, 10.348, 8.498], [3.906, 3.559, 8.019], [4.159, 0.345, 6.962], [7.794, 9.228, 12.567], [6.153, 6.88, 13.304], [9.396, 4.462, 7.26], [4.428, 2.782, 12.799], [4.264, 0.976, 10.895], [6.806, 7.455, 6.653], [1.114, 6.364, 7.548], [6.284, 1.548, 9.033], [2.072, 2.208, 9.136], [2.573, 7.153, 5.518], [4.028, 4.717, 9.14], [5.128, 5.672, 8.487], [0.288, 1.837, 11.049], [10.514, 8.774, 9.541], [6.64, 1.864, 7.467], [7.368, 5.939, 6.398], [8.23, 1.041, 11.437], [3.279, 9.896, 14.674], [6.409, 4.483, 12.208], [9.404, 9.091, 12.413], [9.496, 8.738, 6.725], [3.752, 9.564, 6.07], [1.523, 3.654, 7.026], [4.493, 1.212, 12.497], [0.728, 1.373, 9.579], [4.475, 4.052, 10.521], [0.493, 5.216, 5.33], [8.501, 6.04, 12.449], [6.892, 3.44, 7.19], [9.48, 2.511, 13.277], [9.544, 8.254, 8.286], [1.056, 6.641, 5.956], [9.656, 8.635, 10.89], [0.726, 10.241, 9.451], [4.295, 8.693, 14.256], [3.296, 7.754, 7.934], [2.926, 1.389, 6.809], [8.011, 1.134, 7.07], [1.713, 9.426, 14.749], [4.81, 4.164, 12.091], [10.473, 7.84, 5.773], [5.292, 7.533, 6.038], [9.605, 1.288, 7.042], [10.063, 10.273, 6.66], [5.28, 0.462, 9.718], [0.107, 3.94, 6.322], [7.954, 8.522, 6.183], [10.096, 2.412, 5.934], [6.897, 6.03, 12.14], [6.234, 2.766, 21.002], [6.032, 9.583, 20.921], [2.264, 4.423, 22.85], [8.984, 0.922, 24.232], [7.785, 2.809, 19.36], [4.982, 7.928, 22.657], [3.737, 0.924, 24.242], [6.398, 2.674, 23.132], [7.163, 0.893, 19.672], [5.045, 7.744, 20.443], [9.043, 9.88, 16.625], [10.234, 4.426, 22.646], [1.088, 2.693, 21.087], [10.233, 0.925, 22.65], [5.033, 2.678, 24.608], [1.523, 8.344, 18.828], [4.983, 0.928, 22.654], [1.15, 6.174, 23.132], [3.809, 6.09, 20.248], [8.62, 7.864, 20.382], [1.792, 1.054, 18.553], [10.232, 7.926, 22.647], [2.263, 7.926, 22.852], [3.716, 2.698, 20.296], [10.281, 2.677, 24.606], [7.841, 9.675, 24.656], [7.84, 6.17, 24.661], [1.79, 0.885, 20.54], [6.398, 9.674, 23.134], [4.191, 4.434, 18.047], [4.12, 8.286, 18.729], [2.59, 2.675, 24.667], [10.6, 7.967, 20.194], [2.9, 9.57, 17.978], [4.716, 1.472, 18.283], [2.591, 9.675, 24.666], [2.648, 8.025, 16.612], [3.735, 7.924, 24.244], [7.512, 0.924, 22.84], [4.983, 4.432, 22.656], [2.263, 0.924, 22.854], [9.92, 6.257, 18.731], [1.15, 2.674, 23.135], [7.174, 9.768, 17.438], [10.676, 4.345, 20.357], [6.266, 6.118, 21.044], [10.282, 9.671, 24.606], [8.986, 7.921, 24.233], [4.96, 4.459, 20.505], [7.839, 2.672, 24.655], [5.211, 1.019, 20.417], [7.616, 9.414, 19.346], [1.149, 9.674, 23.135], [0.431, 2.588, 17.455], [7.513, 4.424, 22.842], [6.289, 2.891, 15.322], [9.896, 8.066, 16.188], [3.5, 10.411, 20.194], [7.509, 7.922, 22.848], [3.735, 4.424, 24.243], [10.282, 6.172, 24.603], [8.986, 4.422, 24.231], [0.911, 6.198, 20.909], [7.889, 0.403, 15.292], [5.032, 6.175, 24.618], [6.449, 4.466, 19.101], [2.59, 6.175, 24.663], [7.874, 6.142, 19.464], [0.89, 9.708, 21.019], [8.685, 4.498, 20.368], [5.034, 9.677, 24.612], [6.396, 6.172, 23.139], [9.848, 7.974, 13.508], [9.816, 2.66, 19.12], [3.288, 2.824, 18.228], [8.505, 2.481, 15.152], [2.662, 6.386, 18.242], [1.608, 4.0, 18.798], [10.162, 10.465, 12.765], [5.986, 0.925, 16.326], [6.513, 7.674, 19.071], [3.438, 0.531, 13.516], [2.42, 6.868, 14.067], [7.859, 5.795, 17.466], [3.771, 10.434, 16.162], [1.086, 6.132, 16.737], [1.285, 7.587, 15.281], [9.822, 3.995, 16.49], [4.759, 6.006, 15.711], [9.48, 9.588, 18.641], [4.418, 6.767, 14.106], [6.15, 4.549, 16.726], [8.218, 6.136, 15.099], [10.078, 1.121, 16.502], [9.623, 5.935, 16.61], [7.435, 2.564, 17.48]]}, "notes_on_the_results": {"known_limit": "Where our DFT code holds a lanthanide's 4f shell in the core, it uses pslibrary's PAW files with an added f projector. That projector was set by agreement with VASP, so a repeat in VASP isn't wholly independent. "}, "run_times": ["melt and quench of 2 cells with the learned potential PET-MAD, 64 runs (168 atoms): 2,110 to 5,756 s each on 4 vCPUs (AMD EPYC, Intel Xeon).", "r²SCAN relaxation in our DFT code, 128 runs (168 atoms): 141 to 1,227 s each on 16 vCPUs (AMD EPYC, Intel Xeon).", "HSE06 single point in our DFT code, 4 runs (168 atoms): 643 to 1,823 s each on 16 vCPUs (AMD EPYC, Intel Xeon)."]}